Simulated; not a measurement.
{"material": "amorphous H₅₀B₂₀N₁₈C₁₂ at 2.376 g/cm³", "nominal_atomic_percent": {"B": 20.0, "C": 12.0, "H": 50.0, "N": 18.0}, "how_its_cells_were_made": "Learned potentials (NEPs) cooled 6 melts of about 155 atoms (starting temperature 4000 K) at 35 to 560 K/ps, at the stated density. Of several coolings of each, the amorphous one of lowest energy was annealed by the learned potential PET-MAD. The amorphous ones were 6 from NEP89. VASP, in r²SCAN+rVV10 without spin, then relaxed each glass's atoms at 0 K. Springs hindered gas molecules from forming while it was hot. The density is an input. So fast a quench leaves far more dangling bonds than a real film has, and the composition may really crystallise or unmix.", "remarks": ["Some of these results are doubtful; see the notes after them."], "cell": "Number 5 of 6. One cell's values scatter about the glass's.", "atoms_in_the_cell": {"B": 31, "C": 19, "H": 77, "N": 28}, "structure": {"method": "A learned potential's quench, last relaxed in r²SCAN+rVV10 by our DFT code.", "cubic_cell_side_angstrom": 8.971, "positions_angstrom": {"B": [[4.06, 5.25, 1.39], [6.95, 7.52, 3.18], [1.58, 1.99, 0.57], [3.43, 1.05, 6.79], [7.38, 5.02, 7.39], [6.14, 2.39, 3.47], [5.11, 0.05, 6.33], [4.71, 5.43, 5.52], [6.81, 3.81, 5.32], [2.15, 3.29, 6.68], [8.62, 0.43, 2.5], [1.24, 5.11, 1.97], [7.46, 6.1, 5.17], [5.15, 7.48, 1.35], [5.95, 0.48, 5.0], [2.66, 1.47, 4.47], [5.37, 3.65, 1.51], [4.45, 8.5, 3.62], [3.93, 1.82, 2.46], [6.18, 4.97, 3.57], [5.7, 0.37, 8.57], [0.16, 6.92, 5.95], [2.05, 8.23, 5.38], [1.8, 0.44, 2.05], [8.54, 3.55, 3.44], [8.27, 8.73, 5.92], [2.81, 7.16, 1.77], [8.35, 6.09, 0.59], [6.46, 7.09, 6.92], [6.71, 4.02, 0.63], [6.51, 2.68, 7.44]], "C": [[0.55, 2.61, 8.62], [7.8, 1.03, 1.39], [0.59, 7.25, 2.52], [1.39, 6.01, 6.14], [0.82, 2.64, 7.17], [4.85, 6.27, 0.45], [0.4, 2.95, 4.63], [2.92, 0.42, 8.11], [0.87, 1.07, 3.09], [2.27, 5.14, 8.28], [2.07, 4.84, 6.82], [0.24, 8.08, 8.64], [5.1, 1.73, 4.51], [4.69, 2.75, 5.51], [2.3, 7.18, 6.52], [3.95, 1.04, 3.76], [1.91, 2.88, 4.43], [2.96, 1.43, 0.19], [3.6, 2.6, 6.66]], "H": [[1.89, 0.14, 7.94], [3.67, 0.04, 1.41], [2.19, 3.39, 3.5], [8.52, 3.11, 2.35], [0.32, 5.74, 7.63], [7.61, 3.29, 0.72], [1.06, 7.85, 0.32], [1.0, 0.77, 4.1], [1.59, 1.05, 6.15], [3.05, 5.05, 6.46], [3.0, 5.58, 3.06], [3.26, 3.36, 1.06], [2.08, 4.29, 8.9], [5.43, 2.27, 0.15], [3.16, 6.59, 4.66], [6.56, 5.9, 1.61], [8.49, 0.19, 6.98], [7.75, 4.9, 2.06], [0.23, 3.73, 5.35], [4.56, 7.11, 6.5], [2.93, 4.96, 4.66], [7.78, 1.13, 4.37], [0.4, 7.59, 7.7], [5.51, 4.85, 4.77], [4.34, 3.59, 4.92], [6.34, 7.26, 2.03], [8.12, 0.82, 0.4], [1.1, 0.89, 0.92], [0.15, 8.11, 4.27], [6.61, 6.22, 7.76], [0.03, 3.25, 6.77], [2.91, 7.31, 0.59], [7.16, 7.74, 8.69], [6.87, 0.52, 1.45], [0.48, 3.55, 0.16], [4.3, 6.68, 8.58], [0.99, 4.84, 4.18], [4.58, 4.74, 6.48], [0.52, 1.65, 6.85], [4.76, 1.11, 6.76], [1.7, 5.95, 8.69], [1.72, 2.66, 1.53], [1.54, 5.93, 5.07], [0.09, 2.05, 5.1], [5.68, 5.76, 0.02], [5.19, 0.49, 1.5], [5.54, 4.41, 7.83], [2.06, 7.5, 7.51], [7.45, 1.62, 5.87], [4.37, 4.26, 3.19], [4.06, 3.92, 8.72], [0.19, 0.17, 8.48], [3.35, 2.86, 2.58], [6.29, 0.39, 3.07], [0.82, 2.1, 2.89], [3.43, 8.47, 8.37], [3.26, 6.74, 6.67], [2.41, 7.86, 4.32], [6.02, 1.79, 1.56], [0.88, 6.75, 3.44], [7.11, 1.69, 3.27], [6.96, 0.04, 7.22], [4.14, 8.39, 6.26], [2.41, 3.54, 5.16], [4.36, 6.67, 3.02], [7.7, 2.09, 1.44], [5.35, 7.33, 5.2], [4.13, 2.97, 7.52], [3.77, 2.08, 8.94], [7.62, 2.31, 7.28], [7.86, 7.97, 1.16], [3.27, 5.45, 8.39], [1.12, 4.14, 1.37], [8.95, 4.42, 8.46], [8.54, 2.21, 8.71], [8.77, 5.6, 3.46], [4.17, 7.89, 4.57]], "N": [[8.34, 8.02, 2.84], [6.48, 4.11, 8.11], [5.38, 2.31, 2.14], [7.44, 0.8, 5.27], [3.17, 0.9, 1.53], [7.99, 7.54, 0.25], [5.97, 3.03, 6.09], [0.44, 4.83, 3.34], [6.95, 3.7, 3.85], [7.52, 4.91, 5.94], [5.83, 1.74, 8.38], [6.03, 8.6, 3.68], [2.72, 5.65, 2.07], [5.06, 4.73, 2.6], [8.57, 5.35, 8.21], [6.94, 6.2, 3.87], [2.41, 0.68, 5.68], [7.71, 7.27, 6.1], [4.18, 7.51, 2.48], [0.48, 6.25, 1.49], [0.52, 8.14, 5.24], [5.35, 6.68, 6.0], [1.72, 8.02, 2.22], [5.34, 8.78, 0.8], [3.61, 5.68, 4.59], [4.06, 3.9, 0.75], [6.1, 8.5, 7.43], [7.27, 5.29, 1.26]]}}, "density": {"method": "It's an input.", "g_per_cm3": 2.38}, "pressure": {"method": "The static pressure at that density, in r²SCAN+rVV10 by our DFT code.", "known_error": "It was within 1.5 GPa of VASP's in 19 films. It depends on the quench, and isn't a prediction of a deposited film's stress.", "caution": "Some of these results are doubtful; see the notes after them.", "gpa": 39.3, "notes_on_the_results": {"caution": ["At this density the quenched network is strongly compressed, so the values below aren't those of a film that is free of stress."]}}, "thermal_conductivity": {"method": "Calculated by the harmonic theory of Allen and Feldman, in r²SCAN+rVV10 without spin, by our plane-wave PAW DFT code. That relaxed the cell's atoms again at its volume, to 0.003 eV/Å, and found its force constants by perturbation theory, at 500 eV and the k-point (¼, ¼, ¼). They were interpolated to 4×4×4 wavevectors, with the long-ranged forces of the Born charges. A mode's diffusivity sums its couplings to the others by the heat flux, and we gave that sum's delta function a Gaussian's standard deviation of 2.4 meV, which is four spacings of the lower half of the modes. The modes have Bose–Einstein statistics, and the structure is frozen at every temperature. Anharmonicity, the long free paths of sound waves, any electrons' heat and a film's interfaces are left out.", "known_error": "It failed its check, and can read far too low. For 17 films of silicon nitride, silicon and carbon at room temperature, it gave a median 0.7 of the measured value, and 0.4 to 1.0 for eight in ten. It told them apart no better than one constant does. Hydrogenated silicon came out at a third of the measured value, and a bulk diamond-like carbon at under a tenth. Three carbon films read 0.8 to 1.5 at room temperature, and 0.4 to 0.9 at 100 K.", "cautions": ["Some of these results are doubtful; see the notes after them."], "at_300_k_w_per_m_k": 1.57, "along_x_y_and_z_at_300_k_w_per_m_k": [1.56, 1.66, 1.47], "by_temperature_w_per_m_k": {"100 K": 0.452, "150 K": 0.799, "200 K": 1.1, "250 K": 1.36, "300 K": 1.57, "400 K": 1.89, "500 K": 2.11, "600 K": 2.26}, "notes_on_the_results": {"cautions": ["In this cell, halving or doubling the Gaussian changes the value at 100 K by 24%."]}}, "dielectric_response": {"method": "Perturbation theory in r²SCAN+rVV10 by our DFT code, on a shifted 2×2×2 mesh, with the ions' part from the harmonic modes at Γ. One soft mode can dominate that part in a cell.", "known_error": "These weren't checked against measurements, and defect levels in a quenched cell's gap can inflate them. In 16 cells the electronic constant was a median 7% above that of a method in VASP, and the static one 11%.", "electronic_dielectric_constant": 4.62, "static_dielectric_constant": 6.64, "mean_born_charges_e": {"B": 1.58, "C": -0.44, "H": 0.1, "N": -1.72}}, "notes_on_the_results": {"remarks": ["The cells together hold free molecules, which a real film might lose: 1 C2H6."]}, "run_times": ["r²SCAN+rVV10 relaxation, perturbation theory with a field and Allen–Feldman sums in our DFT code (155 atoms): 561 s on 16 vCPUs (AMD EPYC)."]}